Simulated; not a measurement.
{"material": "amorphous Si₀.₆Ta₀.₄O₁.₆N₀.₄ on monolayer WS₂", "family": "amorphous insulators on monolayer channels", "design": {"channel": "WS2", "host": "Si", "guest": "Ta", "share": 0.4, "nitrogen": 0.2}, "what": "one cell of amorphous Si₀.₆Ta₀.₄O₁.₆N₀.₄", "formula": "Ta14N14O56Si21", "method": "Quenched from the melt with the learned potential PET-MAD, which also gave the vibrations, and relaxed with its cell in r²SCAN (our DFT code). The gap with vibrations is from one snapshot, so its difference from the gap at rest is noisy. A gap is at Γ. It passes over one filled level for every 20 anions, and up to as many empty ones that are spread over fewer than ten atoms. The optical permittivity is from r²SCAN in VASP.", "check_against_measurements": {"summary": "This method failed its check, against 20 barriers for holes by photoemission on MoS₂ and WS₂ of one or more layers. A change of insulator was 1.31 eV off (root mean square), where 0.5 was allowed and predicting no change gives 1.28. The values were 1.0 eV off, and the worst, one each of TiO₂ and ZnO, 2.5 eV. Three changes of channel on silica were 0.95 eV off, against 0.57. Six conduction edges by internal photoemission were from 0.4 eV too low to 1.4 eV too high. These figures are from before hydrogen was tethered to the anions in the melt. The channel's gap, which the barrier for electrons subtracts, is unchecked, as are the density, the permittivity and the bonds.", "properties": {}}, "caveats": ["By our own rule, a cell is partly crystallised if its cations' strongest Bragg peak is over half a perfect crystal's. Glassy ones have 0.15 to 0.4 of it, and some lie between.", "The hybrid's gaps of these glasses can miss those of real films by about 2 eV either way. Silica's is 9.9 eV against a measured 8.9 (Afanas'ev and Stesmans, 2000)."], "quench_ps": 13.8, "partly_crystallised": false, "density_g_cm3": 4.553, "optical_permittivity_zz": 3.134, "gap_ev": {"r2scan": 3.361, "hse06": 4.301, "dielectric_dependent_pbe0": 5.671, "dielectric_dependent_pbe0_with_vibrations": 5.574}, "cations": {"Si": {"anions_around": 4.048, "median_bond_angstrom": 1.645}, "Ta": {"anions_around": 5.429, "median_bond_angstrom": 1.961}}, "largest_force_left_ev_angstrom": 0.039, "structure_from_learned_potential": {"lattice_angstrom": [[11.545, 0.0, 0.0], [0.0, 11.545, 0.0], [0.0, 0.0, 11.545]], "sites_fractional": [["O", 0.7351, 0.7628, 0.6357], ["O", 0.5657, 0.0181, 0.4163], ["O", 0.7733, 0.5102, 0.206], ["O", 0.4589, 0.1909, 0.322], ["O", 0.9117, 0.7048, 0.4892], ["O", 0.4466, 0.7171, 0.0454], ["Si", 0.7751, 0.7364, 0.4995], ["Si", 0.7465, 0.2056, 0.5633], ["Ta", 0.6542, 0.572, 0.3072], ["Si", 0.0612, 0.0792, 0.8405], ["Si", 0.0415, 0.657, 0.5065], ["Si", 0.3591, 0.4856, 0.2531], ["Si", 0.6181, 0.0688, 0.0656], ["N", 0.7549, 0.866, 0.4216], ["O", 0.2636, 0.5289, 0.7333], ["O", 0.2646, 0.2035, 0.7299], ["Si", 0.8592, 0.9793, 0.4152], ["N", 0.8758, 0.9813, 0.2616], ["O", 0.2571, 0.5923, 0.9363], ["Ta", 0.7718, 0.26, 0.9042], ["O", 0.7938, 0.7893, 0.9004], ["O", 0.3075, 0.5852, 0.165], ["Ta", 0.6174, 0.897, 0.3149], ["Si", 0.1464, 0.4194, 0.4194], ["O", 0.4468, 0.3725, 0.5085], ["O", 0.7355, 0.1198, 0.9982], ["N", 0.4685, 0.5069, 0.8645], ["O", 0.628, 0.4133, 0.3534], ["O", 0.3955, 0.3737, 0.1749], ["O", 0.7808, 0.1758, 0.7089], ["Ta", 0.5385, 0.6373, 0.9389], ["Si", 0.3199, 0.4849, 0.8545], ["O", 0.0227, 0.7124, 0.8746], ["Ta", 0.9174, 0.7255, 0.9987], ["O", 0.6518, 0.5629, 0.0231], ["O", 0.9533, 0.0678, 0.935], ["N", 0.1961, 0.96, 0.3463], ["O", 0.6419, 0.9909, 0.1807], ["Si", 0.5018, 0.1401, 0.4473], ["O", 0.9882, 0.943, 0.4639], ["O", 0.5386, 0.9881, 0.9841], ["N", 0.2662, 0.3592, 0.9026], ["O", 0.3306, 0.0332, 0.2043], ["Ta", 0.1291, 0.6217, 0.7773], ["O", 0.226, 0.8285, 0.9778], ["O", 0.3841, 0.1389, 0.5244], ["O", 0.8269, 0.9523, 0.7264], ["Si", 0.2938, 0.2086, 0.8745], ["N", 0.6144, 0.7384, 0.2372], ["O", 0.0264, 0.8043, 0.2873], ["Si", 0.3207, 0.9076, 0.2805], ["O", 0.4308, 0.3402, 0.728], ["O", 0.5495, 0.185, 0.1034], ["Ta", 0.2205, 0.6926, 0.0665], ["N", 0.6065, 0.2139, 0.5217], ["O", 0.1434, 0.9675, 0.8232], ["O", 0.5865, 0.734, 0.8238], ["N", 0.6987, 0.6242, 0.4497], ["N", 0.8321, 0.0878, 0.5208], ["O", 0.0784, 0.5425, 0.4396], ["Si", 0.0871, 0.8696, 0.3963], ["N", 0.1946, 0.3416, 0.5294], ["O", 0.0947, 0.3661, 0.0983], ["O", 0.871, 0.5631, 0.9998], ["O", 0.7595, 0.3615, 0.0301], ["O", 0.6036, 0.4755, 0.6601], ["Si", 0.2411, 0.871, 0.8445], ["Ta", 0.4523, 0.7137, 0.22], ["Si", 0.5408, 0.4124, 0.7674], ["Ta", 0.4023, 0.2124, 0.1659], ["N", 0.4461, 0.8523, 0.3263], ["O", 0.2201, 0.762, 0.7608], ["Si", 0.1917, 0.0633, 0.2367], ["Ta", 0.7089, 0.846, 0.7713], ["O", 0.0693, 0.6692, 0.0887], ["Si", 0.0712, 0.2855, 0.2122], ["O", 0.4215, 0.1313, 0.8505], ["Si", 0.9147, 0.8413, 0.2101], ["O", 0.645, 0.3365, 0.8326], ["O", 0.3748, 0.9117, 0.8323], ["O", 0.3258, 0.1881, 0.0271], ["Si", 0.8722, 0.0699, 0.667], ["O", 0.0464, 0.6257, 0.6427], ["O", 0.11, 0.0271, 0.1319], ["Si", 0.7711, 0.4971, 0.0692], ["N", 0.4735, 0.5681, 0.2987], ["O", 0.5889, 0.9639, 0.7735], ["O", 0.8433, 0.7299, 0.1664], ["O", 0.9999, 0.0983, 0.7136], ["O", 0.2587, 0.4535, 0.3391], ["O", 0.066, 0.4824, 0.8498], ["Ta", 0.0961, 0.3455, 0.9342], ["O", 0.0546, 0.3557, 0.3293], ["O", 0.2849, 0.7979, 0.1966], ["O", 0.1921, 0.2038, 0.2429], ["Ta", 0.9498, 0.044, 0.1], ["Ta", 0.6075, 0.3897, 0.5122], ["Si", 0.4772, 0.0044, 0.8556], ["N", 0.1402, 0.185, 0.9009], ["N", 0.9518, 0.8813, 0.0695], ["O", 0.1313, 0.7642, 0.4777], ["O", 0.9677, 0.199, 0.175], ["O", 0.924, 0.2985, 0.8849], ["O", 0.7743, 0.3408, 0.5461], ["Ta", 0.3259, 0.2793, 0.5983]]}, "structure_after_r2scan": {"lattice_angstrom": [[11.442, 0.324, -0.055], [0.324, 11.679, -0.166], [-0.055, -0.166, 11.516]], "sites_fractional": [["O", 0.7392, 0.7594, 0.632], ["O", 0.5655, 0.0195, 0.411], ["O", 0.7807, 0.5106, 0.2033], ["O", 0.4497, 0.191, 0.3207], ["O", 0.9203, 0.7103, 0.4853], ["O", 0.4485, 0.708, 0.0494], ["Si", 0.7808, 0.7352, 0.4951], ["Si", 0.7403, 0.195, 0.5754], ["Ta", 0.6603, 0.5621, 0.3116], ["Si", 0.0529, 0.0905, 0.8471], ["Si", 0.0548, 0.6664, 0.4969], ["Si", 0.365, 0.4818, 0.2508], ["Si", 0.6225, 0.0602, 0.0698], ["N", 0.7551, 0.861, 0.4185], ["O", 0.2736, 0.5278, 0.7344], ["O", 0.2638, 0.2175, 0.7258], ["Si", 0.8512, 0.9749, 0.4183], ["N", 0.8627, 0.99, 0.2651], ["O", 0.2567, 0.5941, 0.9365], ["Ta", 0.7975, 0.2507, 0.9038], ["O", 0.7845, 0.7787, 0.8995], ["O", 0.31, 0.5826, 0.1663], ["Ta", 0.6131, 0.8899, 0.314], ["Si", 0.1511, 0.4233, 0.4117], ["O", 0.4468, 0.3792, 0.5135], ["O", 0.7492, 0.1114, 0.0366], ["N", 0.4732, 0.5011, 0.8739], ["O", 0.6421, 0.4089, 0.3641], ["O", 0.4003, 0.3702, 0.167], ["O", 0.7745, 0.1642, 0.7223], ["Ta", 0.5441, 0.6338, 0.9376], ["Si", 0.3249, 0.482, 0.8581], ["O", 0.0228, 0.7167, 0.8746], ["Ta", 0.9142, 0.7283, 0.9976], ["O", 0.6663, 0.5566, 0.0115], ["O", 0.9331, 0.1094, 0.9334], ["N", 0.1913, 0.9669, 0.3403], ["O", 0.6301, 0.9715, 0.1765], ["Si", 0.4988, 0.1424, 0.4449], ["O", 0.9855, 0.9421, 0.4614], ["O", 0.5626, 0.9894, 0.9653], ["N", 0.2663, 0.363, 0.9053], ["O", 0.3248, 0.0249, 0.1947], ["Ta", 0.1378, 0.6302, 0.7763], ["O", 0.2285, 0.8292, 0.991], ["O", 0.3821, 0.1452, 0.5233], ["O", 0.8208, 0.9423, 0.7405], ["Si", 0.2915, 0.2127, 0.8706], ["N", 0.6151, 0.7259, 0.2399], ["O", 0.0268, 0.8172, 0.2745], ["Si", 0.3192, 0.909, 0.2803], ["O", 0.4409, 0.3346, 0.734], ["O", 0.5408, 0.1718, 0.1053], ["Ta", 0.2207, 0.6934, 0.0707], ["N", 0.6036, 0.2126, 0.5216], ["O", 0.1334, 0.9731, 0.8529], ["O", 0.5804, 0.7293, 0.8204], ["N", 0.7073, 0.6235, 0.4497], ["N", 0.821, 0.0728, 0.5334], ["O", 0.0878, 0.5513, 0.4266], ["Si", 0.0884, 0.8758, 0.3868], ["N", 0.1954, 0.3507, 0.5261], ["O", 0.0795, 0.3654, 0.091], ["O", 0.8857, 0.5642, 0.0036], ["O", 0.7895, 0.3571, 0.0313], ["O", 0.6096, 0.4663, 0.6741], ["Si", 0.2384, 0.8764, 0.861], ["Ta", 0.4526, 0.7054, 0.2253], ["Si", 0.5501, 0.4017, 0.7789], ["Ta", 0.3917, 0.2108, 0.1638], ["N", 0.4455, 0.8499, 0.331], ["O", 0.2226, 0.7697, 0.7717], ["Si", 0.1828, 0.0617, 0.2243], ["Ta", 0.6997, 0.8373, 0.7684], ["O", 0.0686, 0.677, 0.0901], ["Si", 0.064, 0.2888, 0.2057], ["O", 0.4193, 0.1309, 0.8457], ["Si", 0.9086, 0.854, 0.2029], ["O", 0.6547, 0.324, 0.8462], ["O", 0.3697, 0.9184, 0.8492], ["O", 0.318, 0.1858, 0.0226], ["Si", 0.8647, 0.0525, 0.6773], ["O", 0.0694, 0.6414, 0.6332], ["O", 0.0888, 0.0302, 0.1291], ["Si", 0.7878, 0.4945, 0.0654], ["N", 0.4779, 0.5601, 0.3016], ["O", 0.5734, 0.9528, 0.7532], ["O", 0.8441, 0.7404, 0.1626], ["O", 0.9946, 0.0829, 0.7167], ["O", 0.2655, 0.4443, 0.3321], ["O", 0.0704, 0.4935, 0.8385], ["Ta", 0.0928, 0.3592, 0.9245], ["O", 0.0562, 0.3625, 0.3237], ["O", 0.2846, 0.7932, 0.2046], ["O", 0.1887, 0.2023, 0.2297], ["Ta", 0.9178, 0.0567, 0.1081], ["Ta", 0.6094, 0.3863, 0.5208], ["Si", 0.4762, 0.0034, 0.85], ["N", 0.1358, 0.1971, 0.8899], ["N", 0.929, 0.8973, 0.0598], ["O", 0.14, 0.7686, 0.4619], ["O", 0.9562, 0.2076, 0.1808], ["O", 0.9258, 0.3176, 0.856], ["O", 0.7734, 0.3251, 0.5626], ["Ta", 0.3278, 0.2882, 0.5986]]}, "run_times": ["r²SCAN and HSE06 on the channel in our DFT code, 2 runs (3 to 12 atoms): 22 to 28 s each on 16 vCPUs (AMD EPYC, Intel Xeon).", "melt, quench and vibrations of the glass with PET-MAD, 6 runs (105 atoms): 845 to 952 s each on 4 vCPUs (Intel Xeon).", "r²SCAN relaxation of the glass in our DFT code, 6 runs (105 atoms): 141 to 367 s each on 16 vCPUs (AMD EPYC, Intel Xeon).", "levels of the glass in our DFT code, once with HSE06 and twice with dielectric-dependent PBE0, 6 runs (105 atoms): 187 to 433 s each on 16 vCPUs (AMD EPYC, Intel Xeon).", "melt and quench of the film with PET-MAD, 16 runs (132 atoms): 909 to 2,405 s each on 4 vCPUs (AMD EPYC, Intel Xeon).", "relaxation of the sheet on the film with PET-MAD and D3, 16 runs (168 atoms): 237 to 1,228 s each on 4 vCPUs (AMD EPYC, Intel Xeon).", "r²SCAN+rVV10 relaxation of the stack in our DFT code, 16 runs (168 atoms): 63 to 163 s each on 16 vCPUs (AMD EPYC, Intel Xeon)."]}